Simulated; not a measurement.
{"formula": "C38H20F12N4O4Pd2", "space_group": "P-1", "property": "orbital make-up of the electronic states", "method": {"name": "r²SCAN+rVV10, with Löwdin's projections of the states", "program": "our DFT code", "known_error": "In our tests on 61 crystals, our DFT code and VASP agreed within 0.05 eV on a centre and 1 point on a share nine times in ten, but another choice of orbitals often changes a share by 10 to 60% of itself, and typically moves a centre by 0.1 eV, or by 0.3 for an early metal's d and 0.7 for a metal's p."}, "notes": ["Our DFT code projects the states on free atoms' orbitals, made orthogonal by Löwdin's method, and our own script averages over energy, so counts and shares are approximate.", "A shell's centre is the mean energy of the middle 80% of its filled states, over all its element's atoms, and its marks are the means around their 10% and 90% points. Its count includes its share of the bonds, so a formally empty shell has one too.", "Energies are from the valence-band top, and states are counted down to −12 eV. A shell may have gaps between its marks, so its centre is a mean and needn't be a level. Weight in a distant band can pull a mark far out, and the centre too.", "The shares of the highest filled and the lowest empty state are means over any states that are degenerate with them. Those within 0.3 eV can differ, since a flatter band nearby can outweigh that state.", "The rest of the states lies in shells that aren't named, such as most elements' outer s, or in no orbital, as between the atoms. Most metals' empty p shells aren't projected on, so their neighbours' counts and shares take in part of that weight."], "caution": "Some of these results are doubtful; see the notes after them.", "structure": {"cell": {"a": 5.173, "b": 10.672, "c": 15.809, "alpha": 79.49, "beta": 88.18, "gamma": 77.45}, "sites": [["N", "2i", 0.0566, 0.1969, 0.376], ["N", "2i", 0.211, 0.0152, 0.5878], ["H", "2i", 0.1501, 0.3565, 0.6833], ["H", "2i", 0.2305, 0.5691, 0.6092], ["H", "2i", 0.1811, 0.7713, 0.3288], ["H", "2i", 0.2323, 0.6507, 0.2172], ["H", "2i", 0.2368, 0.88, 0.9732], ["H", "2i", 0.2888, 0.6003, 0.4581], ["H", "2i", 0.3897, 0.3818, 0.4342], ["H", "2i", 0.4376, 0.2323, 0.2656], ["H", "2i", 0.4049, 0.9548, 0.3001], ["H", "2i", 0.5275, 0.4453, 0.1928], ["Pd", "2i", 0.1085, 0.9043, 0.6937], ["C", "2i", 0.0183, 0.4459, 0.6943], ["C", "2i", 0.0434, 0.6753, 0.9456], ["C", "2i", 0.0654, 0.5651, 0.6526], ["C", "2i", 0.0811, 0.0381, 0.511], ["C", "2i", 0.1017, 0.3196, 0.3333], ["C", "2i", 0.1016, 0.7892, 0.8783], ["C", "2i", 0.1329, 0.1558, 0.4568], ["C", "2i", 0.1951, 0.558, 0.2501], ["C", "2i", 0.1992, 0.8872, 0.9056], ["C", "2i", 0.2405, 0.9961, 0.8481], ["C", "2i", 0.3001, 0.2056, 0.5082], ["C", "2i", 0.3124, 0.3235, 0.2766], ["C", "2i", 0.3458, 0.1009, 0.8828], ["C", "2i", 0.3331, 0.7759, 0.373], ["C", "2i", 0.3511, 0.1125, 0.5857], ["C", "2i", 0.3608, 0.4426, 0.2358], ["C", "2i", 0.3915, 0.6801, 0.447], ["C", "2i", 0.4283, 0.3101, 0.4927], ["C", "2i", 0.4591, 0.8796, 0.3561], ["O", "2i", 0.0452, 0.7799, 0.8032], ["O", "2i", 0.2112, 0.0225, 0.7675], ["F", "2i", 0.1316, 0.675, 0.0243], ["F", "2i", 0.1564, 0.5609, 0.9232], ["F", "2i", 0.219, 0.3176, 0.0501], ["F", "2i", 0.2426, 0.22, 0.8404], ["F", "2i", 0.2962, 0.099, 0.9666], ["F", "2i", 0.3883, 0.9196, 0.1272]], "relaxed_in": "r²SCAN+rVV10", "starting_structure": "a measured one from the Crystallography Open Database"}, "values": {"filled_shells": {"N 2p": {"electrons_per_atom": 3.6, "centre_eV": -6.05, "lower_mark_eV": -10.4, "upper_mark_eV": -1.5}, "H 1s": {"electrons_per_atom": 0.7, "centre_eV": -6.96, "lower_mark_eV": -10.7, "upper_mark_eV": -4.3}, "Pd 4d": {"electrons_per_atom": 8.6, "centre_eV": -3.11, "lower_mark_eV": -6.8, "upper_mark_eV": -1.7}, "C 2p": {"electrons_per_atom": 2.5, "centre_eV": -6.13, "lower_mark_eV": -10.7, "upper_mark_eV": -2.2}, "O 2p": {"electrons_per_atom": 4.5, "centre_eV": -6.23, "lower_mark_eV": -9.7, "upper_mark_eV": -2.8}, "F 2p": {"electrons_per_atom": 4.9, "centre_eV": -7.65, "lower_mark_eV": -11.2, "upper_mark_eV": -6.0}}, "shares_within_0.3_eV_of_the_valence_band_top_percent": {"N 2p": 45, "C 2p": 38, "Pd 4d": 12, "O 2p": 2, "the rest": 4}, "shares_within_0.3_eV_of_the_conduction_band_bottom_percent": {"C 2p": 60, "O 2p": 19, "N 2p": 12, "F 2p": 3, "Pd 4d": 3, "the rest": 4}, "shares_of_the_highest_filled_state_percent": {"N 2p": 48, "C 2p": 36, "Pd 4d": 11, "O 2p": 1, "the rest": 4}, "shares_of_the_lowest_empty_state_percent": {"C 2p": 62, "N 2p": 27, "O 2p": 5, "Pd 4d": 2, "F 2p": 1, "the rest": 3}}, "ground_state": {"method": "r²SCAN+rVV10", "program": "our DFT code", "energy_above_hull_meV_per_atom": 314, "magnetic_order": "none"}, "notes_on_the_results": {"notes": ["What a shell has below the lowest energy that is counted, as in the 2s bands of N, O and F, is left out, so its count can be short. That limit may run through a band here, so the marks and centres of N 2p, H 1s, C 2p and F 2p may depend on it.", "The remaining notes are on the crystal's structure and ground state.", "In our tests on crystals of molecules, so narrow a gap in r²SCAN+rVV10 was typically 25 to 40% narrower than HSE06's."]}, "run_times": {"this_property": ["Our DFT code, r²SCAN+rVV10 single point with density of states (80 atoms, 54 k-points, 264-point k-mesh for the density of states): 12 min on 16 vCPUs (Intel Xeon)."]}}